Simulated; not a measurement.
{"formula": "Co5Ni2", "space_group": "C2/m", "property": "magnetic moments under pressure", "method": {"name": "r²SCAN, from cells of slightly less and more volume with the shape and atoms relaxed, at 0 K", "program": "dft", "known_error": "In our tests of r²SCAN on three strongly magnetic metals, the net moment's fall with pressure was within 12% of the measured one in two of them, but three times too small in YFe₂, and in 29 crystals whose d ln m/d ln V was 1 or more, another meta-GGA found no magnetic order in half, and typically differed by a factor of two in the rest."}, "notes": ["The remaining notes are on the crystal's structure and ground state.", "r²SCAN puts the magnetic metals Cr, Fe and Co too low in energy beside many of their compounds, so one that has been made can seem unstable, most of all where that element is among its competing phases.", "r²SCAN can give a metal moments that are too large, or that the real one lacks, and can choose the wrong order."], "structure": {"cell": {"a": 7.764, "b": 3.535, "c": 5.5, "beta": 98.59}, "sites": [["Co", "2a", 0, 0, 0], ["Co", "4i", 0.1433, 0, 0.4281], ["Co", "4i", 0.2862, 0, 0.8569], ["Ni", "4i", 0.4287, 0, 0.2873]], "relaxed_in": "r²SCAN", "starting_structure": "a calculated one from the Alexandria database"}, "values": {"log_moment_slope_with_log_volume": 0.45, "hydrostatic_bulk_modulus_GPa": 222}, "ground_state": {"method": "r²SCAN", "program": "dft", "energy_above_hull_meV_per_atom": 24, "magnetic_order": "ferromagnetic"}, "notes_on_the_results": {"notes": ["With 2% less and more volume (steps of 0.02 in ln V), and the shape and atoms relaxed, in the same magnetic order, the pressure changes by +4.65 and −4.21 GPa, which is a bulk modulus of 222 GPa. Each 1% of volume changes a by 0.32%, b by 0.35% and c by 0.33%, and the angles too.", "The integral of the spin density's size, which is 1.75 μB per atom, changes by −0.89% when squeezed and by +0.90% when stretched, so d ln m/d ln V is 0.45. The net moment changes by −0.072 and +0.074 μB per formula unit."]}, "run_times": {"this_property": ["r²SCAN relaxation in a fixed cell, 9 runs (7 atoms, 1,350 k-points, spin-polarised): from 25 s (2 steps) to 43 s (4 steps) on 16 vCPUs (AMD EPYC), summing to 5.2 min."]}}